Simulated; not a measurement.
{"formula": "Sc5Mg2Pd2Ag", "space_group": "P4/mbm", "property": "optical response and colour of a metal", "method": {"name": "r²SCAN", "program": "dft", "known_error": "In our tests on 21 metals, its reflectance near 633 nm missed the measured one by 4 percentage points in the median, but by 19 to 28 in copper, TiN and AuAl₂, and in an earlier test by 38 in VN."}, "notes": ["The spectrum is that of independent particles, without local fields or spin–orbit coupling. The free electrons' damping isn't calculated, but taken as 0.1 eV. The transitions between bands are smeared by 0.1 eV, and their lifetimes, which would smooth peaks and dips, are left out.", "A reflectance is a flat surface's at normal incidence, and the colour is that of its mirror reflection in daylight. They and ε are means over polarisations. The film is free-standing and has that mean ε, and the sunlight is AM1.5G. The sphere is far smaller than the wavelength, and a value for a range is a mean over photon energy.", "The lowest plasmon is taken as the first energy at which ε₁ rises through zero with an ε₂ under 2, or under 5 if that zero is sharp. The strongest peak of energy loss can lie far higher. Over 8 eV ε₁ often grazes zero, so the plasmon can be many eV wide, and another zero could have counted. Its energy hasn't been tested against measurement."], "structure": {"cell": {"a": 11.257, "c": 3.413}, "sites": [["Sc", "2c", 0, 0.5, 0.5], ["Sc", "8j", 0.0694, 0.1988, 0.5], ["Mg", "4g", 0.1743, 0.6743, 0], ["Pd", "4g", 0.3686, 0.8686, 0], ["Ag", "2a", 0, 0, 0]], "relaxed_in": "r²SCAN", "starting_structure": "a calculated one from the Alexandria database"}, "values": {"unscreened_plasma_energy_of_free_electrons_eV": 2.82, "least_unscreened_plasma_energy_over_polarisations_eV": 2.33, "polarisation_of_plasmon_and_onset": "along c", "lowest_plasmon_eV": 11.61, "interband_onset_eV": null, "reflectance_percent": {"450 nm": 51, "550 nm": 54, "633 nm": 56, "650 nm": 56}, "permittivity_at_633_nm": {"ε1": -4.3, "ε2": 16}, "interband_ε2": {"0.5 eV": 81, "0.75 eV": 53, "1 eV": 33, "1.25 eV": 22, "1.5 eV": 17, "2 eV": 15, "3 eV": 7.5, "5 eV": 9.5}, "plasmonic_quality_−ε1/ε2_at_633_nm": 0.27, "colour_CIELAB": {"L*": 79, "a*": 0, "b*": 3, "C*": 3}, "sunlight_absorbed_by_an_opaque_piece_percent": 41, "daylight_through_a_10_nm_film_percent": 32, "width_of_hyperbolic_range_eV": 0.0, "absorption_of_a_small_sphere_in_water_um2_per_um3": {"400 to 700 nm": 25, "700 to 1350 nm": 6.8}, "mean_interband_ε2_from_800_to_2500_nm": 38}, "ground_state": {"method": "r²SCAN", "program": "dft", "energy_above_hull_meV_per_atom": 43, "magnetic_order": "none"}, "notes_on_the_results": {"notes": ["The free electrons' plasma energy is 2.82 eV (2.3 across c and 3.6 along c). The plasmon is given for light polarised along c, where the crystal conducts best. That polarisation's ε₁ first rises through zero at 3.85 eV, but with an ε₂ of 6.9 that is too damped to count as a plasmon. The lowest zero that is sharp, or has little loss, is the plasmon at 11.61 eV.", "Up to 8 eV, the mean ε₂ of the transitions between bands has a local peak of 10 at 4.9 eV. For light polarised along c, the ε₂ of the transitions between bands is already over 1 at 0.3 eV, the lowest energy that is looked at, so no onset is given. A clear window, in which it stays under 1 just above the plasmon, is looked for only where the plasmon lies under 5 eV.", "At 633 nm, depending on the polarisation, it reflects 58% across c and 52% along c, a contrast of 7 points by the unrounded values.", "Between 0.5 and 5 eV, a small sphere of it in water absorbs with its most prominent peak at 3.44 eV, where its cross-section for each volume is 49 μm² per μm³ and ε is −0.65 + 5.7i for the polarisation that absorbs most. The sphere's plasmon needs ε₁ near −3.5 and a small ε₂.", "From 3.56 eV to 3.84 eV, ε₁ is negative for one polarisation and positive for another, and that is the widest of several such stretches. But to count as hyperbolic it has to be larger in size than ε₂ in both, and no such range is 0.05 eV wide. Within that stretch it comes nearest at 3.74 eV, where ε is 0.57 + 5.7i across c and −0.67 + 6.7i along c."]}, "run_times": {"this_property": ["r²SCAN single point with independent-particle optics (20 atoms, 144 k-points, 72-point k-mesh for the optics, 327 bands, k·p interpolation between the k-points): 8.6 min on 4 vCPUs (Intel Xeon)."]}}